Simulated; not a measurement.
{"property": "adsorption energy", "adsorbate": "ZrCp(NMe2)3", "adsorbate_name": "(cyclopentadienyl)tris(dimethylamido)zirconium", "adsorbate_formula": "C11H23N3Zr", "surface": "a free monolayer of WSe₂", "series": ["Adsorption of compounds of Zr on a free monolayer of WSe₂, changing the ligands", "Adsorption of ZrCp(NMe2)3 on layered materials, changing the material"], "definition": "The energy of the slab with one adsorbate, less those of the relaxed clean slab and the free adsorbate, so that a negative one means binding. It has no zero-point, thermal or spin–orbit term.", "method": "Plane-wave PAW DFT, with a dipole correction and Gaussian smearing of 0.01 eV, extrapolated to none. r²SCAN+rVV10 relaxed the slabs at a cutoff of 570 eV with a shifted 2×2 mesh. rev-vdW-DF2, RPBE-D3, HSE06-D3 and ωB97M-V are self-consistent single points on those structures, at 510 eV (570 for ωB97M-V). D3 is the dftd3 library's, with zero damping for RPBE and Becke–Johnson damping for HSE06. The free adsorbate is in a box, at Γ, relaxed from a conformer that the learned potential OrbMol chose. The DFT code's cutoffs are the middle of a smooth edge, and its single points have its search for lower electronic states. The slab's runs have no spin, and that with the adsorbate was tested for a magnetic state.", "slab": "The sheet has the bulk crystal's lattice, and one atom is held so that it can't drift. Its cell has 32 Se and 16 W, and one adsorbate on one side, which is 0.66 per nm².", "search": "The learned potential PET-MAD with D3 and another learned potential proposed poses from 240 starts and 48 further moves. DFT took a few steps in 14 trials, and went on to relax 4. The search was for the whole molecule, and didn't look for its reactions, whose products may lie much lower. A further search with PET-MAD, from 80 more starts, let the molecule's ligands slip on its metal, and DFT's trials include its best whole poses. Starts were put in contact, so a barrier may lie between the gas and a structure here.", "known_errors": "Against 9 measured energies of hydrocarbons, N₂ and CO on graphite or graphene, r²SCAN+rVV10 passed our check. It missed them by 0.01 eV on average (3% of their mean), and changes between like cases by 0.02 eV (7%). The other methods' errors in the energies were 6% in rev-vdW-DF2 and 6% in RPBE-D3. None of those adsorbates had Zr, so this case counts as unchecked. In 76 adsorptions of molecules on silicon and, less often, its oxide and nitride, mostly weak ones, the mean differences from our values corrected to CCSD(T) were 8% (0.05 eV) for r²SCAN+rVV10, 10% for rev-vdW-DF2, 12% for ωB97M-V, 15% for RPBE-D3 and 17% for HSE06-D3. In 70 random cases, two searches that were at least as thorough as this one differed by over 0.05 eV in five (by up to 1.2 eV, or about 50%), and in a sixth only one of them found a minimum with the molecule whole. So a lower structure is missed in a few per cent or more. In 25 cases, 1.3 to 2 times the area moved the energy by 0.02 eV on average (1%), and 0.19 at most. In 27 cases on nine crystalline faces, a slab half as thick again moved it by 0.01 eV on average (1%) and 0.08 at most, but on rutile TiO₂(110) the thickness moved it by up to 0.3 eV (12%).", "adsorption_energy_eV": {"r²SCAN+rVV10": -0.76, "rev-vdW-DF2": -0.68, "RPBE-D3": -0.9, "HSE06-D3": -1.17, "ωB97M-V": -0.93}, "agreement": "The 5 functionals agree on the sign. They span 0.49 eV, or 64% of r²SCAN+rVV10's value.", "log10_of_the_desorption_rate_per_s": {"about": "Only an estimate, which takes the binding energy for the barrier. Its prefactor of 1e16 per second is assumed, and could be off by two or three powers of ten. Each 0.1 eV of error in the energy is about another, and r²SCAN+rVV10 mostly binds too strongly, so the true rate is probably higher, and may lie outside the range. A reaction may come first.", "150 °C": {"r²SCAN+rVV10": 7, "range_over_the_functionals": [2, 8]}, "300 °C": {"r²SCAN+rVV10": 9, "range_over_the_functionals": [6, 10]}}, "in_r²SCAN+rVV10": {"geometry": {"about": "A bond here is a distance within 0.4 Å of the sum of two covalent radii, or 0.3 Å with H.", "binding": "No atom of it is within bonding distance of the surface, and it has no ordinary hydrogen bond.", "pair_that_comes_nearest_to_a_bond_ang": {"adsorbate H to surface Se": 2.91}, "height_of_its_lowest_C_over_the_outermost_Se_ang": 3.23, "its_most_changed_bonds_free_and_adsorbed_ang": {"Zr–C": [[2.588, 2.535], [2.561, 2.512], [2.567, 2.583], [2.585, 2.585]], "Zr–N": [[2.061, 2.085], [2.061, 2.076], [2.073, 2.067]]}, "largest_move_in_the_slab_but_for_H_ang": {"Se": 0.01}, "shortest_distance_to_its_periodic_images_ang": 5.55}, "parts_of_the_energy_eV": {"straining_the_slab": 0.0, "straining_the_adsorbate": 0.05, "between_its_periodic_images_without_the_slab": -0.01, "joining_the_two_in_those_shapes": -0.8}, "rVV10's_term_within_the_whole_eV": -0.64, "bader_charges_e": {"net_on_the_adsorbate's_atoms": 0.0}, "dipole_of_the_free_adsorbate_debye": 0.41, "shift_of_the_vacuum_level_on_adsorption_eV": -0.16, "structure": {"about": "In Å, from the slab's nearest atom, with z along the outward normal.", "cell_ang": [[13.2, 0.0, 0.0], [-6.6, 11.431, 0.0], [0.0, 0.0, 27.0]], "adsorbate": ["Zr 0.52 3.95 4.45", "C 1.84 6.08 4.86", "C 2.08 5.78 3.50", "C 2.81 4.57 3.44", "C 3.03 4.13 4.76", "C 2.44 5.06 5.64", "H 1.29 6.93 5.24", "H 1.74 6.36 2.65", "H 3.14 4.08 2.54", "H 3.55 3.23 5.05", "H 2.43 5.01 6.72", "C -2.29 4.27 3.54", "N -1.06 5.03 3.66", "C -1.30 6.42 3.36", "H -3.07 4.63 4.24", "H -2.72 4.34 2.52", "H -2.13 3.21 3.74", "H -2.03 6.87 4.06", "H -1.73 6.55 2.35", "H -0.39 7.01 3.41", "C 0.25 2.53 7.17", "N -0.32 3.54 6.30", "C -1.20 4.42 7.03", "H 0.83 2.97 7.99", "H -0.53 1.91 7.62", "H 0.92 1.87 6.60", "H -2.03 3.85 7.49", "H -0.69 4.94 7.85", "H -1.63 5.17 6.36", "C -0.34 1.09 3.98", "N 0.78 2.00 3.78", "C 1.90 1.26 3.24", "H -0.03 0.20 4.54", "H -0.76 0.73 3.02", "H -1.14 1.56 4.55", "H 2.23 0.47 3.93", "H 1.63 0.76 2.30", "H 2.74 1.91 3.03"], "nearest_atoms_of_the_slab": ["Se 0.00 0.00 0.00", "Se -3.30 5.72 0.00", "Se 3.31 0.00 0.00", "Se 3.30 5.72 -0.01", "Se 0.00 5.71 0.01", "Se -1.65 8.58 0.00", "Se -1.64 2.86 0.01", "Se 1.65 2.86 0.01", "Se 4.95 2.86 0.00", "Se 1.65 8.57 0.00", "Se -4.95 2.86 0.01"]}}, "orbital_levels_from_the_vacuum_eV": {"about": "A thin slab's edges differ from a thick crystal's, and may be those of either face. An empty level within 1.2 eV of the vacuum is left out.", "r²SCAN+rVV10": {"clean_slab_over_the_whole_zone": {"highest_filled": -5.35, "lowest_empty": -3.65}, "free_adsorbate": {"highest_filled": -4.51}, "clean_slab_on_the_mesh": {"highest_filled": -5.4, "lowest_empty": -3.58}, "with_the_adsorbate_on_the_mesh": {"highest_filled": -4.68, "lowest_empty": -3.42, "shares_of_those_on_the_adsorbate": [0.99, 0.0]}}, "HSE06": {"clean_slab_over_the_whole_zone": {"highest_filled": -5.48, "lowest_empty": -3.44}, "free_adsorbate": {"highest_filled": -5.11}, "clean_slab_on_the_mesh": {"highest_filled": -5.54, "lowest_empty": -3.36}, "with_the_adsorbate_on_the_mesh": {"highest_filled": -5.25, "lowest_empty": -3.26, "shares_of_those_on_the_adsorbate": [0.99, 0.0]}}}, "runs_below": "They are those on the slab with its adsorbate, and any that ran out of memory. The references' had like inputs, and are left out with their warnings. The first steps were stopped after six on purpose, which the DFT code can call a failure.", "run_times": ["run in the DFT code that needed more memory, 3 runs: 65 to 1,179 s each on 8 vCPUs (AMD EPYC, Intel Xeon).", "relaxations with a learned potential, and not DFT (86 atoms): 58 s on one shared H100.", "search for poses with the learned potential PET-MAD-S 1.6.0 and D3, 2 runs (86 atoms): 992 to 1,442 s each on 16 vCPUs (AMD EPYC, Intel Xeon).", "r²SCAN+rVV10 first steps from several poses in the DFT code, 4 runs (86 atoms): 1,134 to 4,008 s each on 8 vCPUs (AMD EPYC, Intel Xeon).", "r²SCAN+rVV10 relaxation, 6 runs (86 atoms): 81 to 1,215 s each on 8 vCPUs (AMD EPYC, Intel Xeon).", "r²SCAN+rVV10 single point, 2 runs (86 atoms): 912 to 1,713 s each on 16 vCPUs (Intel Xeon).", "rev-vdW-DF2 and RPBE single points (86 atoms): 147 s on 8 vCPUs (AMD EPYC).", "HSE06 single point (86 atoms): 762 s on 16 vCPUs (AMD EPYC).", "run in the DFT code that needed more memory: 5,856 s on 16 vCPUs (Intel Xeon).", "ωB97M-V single point (86 atoms): 2,854 s on 32 vCPUs (Intel Xeon)."]}